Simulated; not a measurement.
{"formula": "Cs3CrSe2S2", "space_group": "Fmm2", "property": "relaxed structure and formation energy", "method": {"name": "r²SCAN+rVV10", "program": "dft"}, "notes": ["A learned potential took the relaxation's first steps, and DFT finished it. No distortion of lower symmetry was looked for, except any that an order of spins or orbitals brings, so the crystal may be unstable against one.", "The hull is built from a list of measured and predicted phases of these elements, in the same method. Most of those were relaxed by a learned potential and then loosely by DFT, which in a few left the potential's cell as it was.", "In our tests the cohesive energies of 22 transition metals missed by 0.4 eV per atom on average, and a compound carries its elements' errors in proportion.", "The states at the Fermi level are averaged over about 0.1 eV.", "A label such as Cs1 counts that element's sites, in the structure's order.", "Our list of phases has no other structure of this formula, so none was compared.", "Without a U, r²SCAN+rVV10 can turn an insulating sulfide or selenide with moments into a metal, as r²SCAN did GaV₄S₈ in our tests, though most such metals had no gap in HSE06 either.", "r²SCAN+rVV10 can give a metal moments that are too large, or that the real one lacks, and can choose the wrong order."], "caution": "Some of these results are doubtful; see the notes after them.", "values": {"formation_energy_eV_per_atom": -1.104, "energy_above_hull_meV_per_atom": 105, "cohesive_energy_eV_per_atom": 3.31, "band_gap_eV": 0.0, "states_at_fermi_level_per_eV_per_atom": 0.38, "unenhanced_sommerfeld_coefficient_mJ_per_K2_per_mol_of_atoms": 0.9, "density_g_per_cm3": 3.87, "volume_Å3_per_atom": 36.06, "magnetic_order": "ferromagnetic", "kind_of_order_is_decided_in_this_method": false, "net_moment_μB_per_formula_unit": 1.0, "dimensions_of_bonding": 3, "is_polar": true, "nearest_neighbours_Å": {"Cr–S": 2.1, "Cr–Se": 2.29, "Cs–S": 3.37}, "neighbours": {"Cs1": "4 S (2 at 3.47 and 2 at 3.69 Å) and 2 Se at 3.64 Å", "Cs2": "2 S at 3.37 Å and 4 Se (2 at 3.60 and 2 at 3.65 Å)", "Cr": "2 S at 2.10 Å and 2 Se at 2.29 Å [CrS₂Se₂ tetrahedron]", "Se": "1 Cr at 2.29 Å and 5 Cs (2 at 3.60, 1 at 3.64 and 2 at 3.65 Å)", "S": "1 Cr at 2.10 Å and 4 Cs (2 at 3.37, 1 at 3.47 and 1 at 3.69 Å)"}, "lowest_mixture_of_other_formulas": [{"formula": "Cs2Se2", "space_group": "Pbam", "share_of_atoms": 0.464, "formation_energy_eV_per_atom": -1.179, "structure_is_by_analogy": true}, {"formula": "CsCr3S5", "space_group": "C2/m", "share_of_atoms": 0.321, "formation_energy_eV_per_atom": -1.2, "structure_is_by_analogy": true}, {"formula": "Cs4CrS4", "space_group": "P4_2/nmc", "share_of_atoms": 0.161, "formation_energy_eV_per_atom": -1.279, "structure_is_from": "Alexandria"}, {"formula": "Cs2Se", "space_group": "Pnma", "share_of_atoms": 0.054, "formation_energy_eV_per_atom": -1.319, "structure_is_from": "the Materials Project"}], "energy_above_that_mixture_meV_per_atom": 105}, "structure": {"cell": {"a": 10.346, "b": 12.958, "c": 8.608}, "sites": [["Cs", "4a", 0, 0, 0], ["Cs", "8b", 0.25, 0.25, 0.1064], ["Cr", "4a", 0, 0, 0.5094], ["Se", "8c", 0, 0.1465, 0.3611], ["S", "8d", 0.166, 0, 0.6499]], "relaxed_in": "r²SCAN+rVV10", "before_relaxation": {"source": "a calculated one, made by putting other elements into a structure from the Materials Project or the Crystallography Open Database and relaxing it with the learned potential PET-OMat", "space_group": "Fmm2", "cell": {"a": 10.533, "b": 13.268, "c": 8.85}, "sites": [["Cs", "4a", 0, 0, 0], ["Cs", "8b", 0.25, 0.25, 0.1191], ["Cr", "4a", 0, 0, 0.5119], ["Se", "8c", 0, 0.1442, 0.3677], ["S", "8d", 0.1628, 0, 0.6514]]}}, "notes_on_the_results": {"notes": ["The formation energy is relative to bcc Cs, antiferromagnetic bcc Cr, trigonal Se and orthorhombic S₈.", "The magnetic order is undecided, since the lowest states are too close to rank with confidence."], "on_the_method": {"known_error": "On compounds with a large volume per atom in our tests, it missed measured formation enthalpies by 0.06 eV per atom and volumes by 1.7% on average. Its competing phases and elements may have used any of our builds. Put on one zero, their energies agreed within 0.13 meV per atom in nine of ten, but about one magnetic run in fifty ended in another state."}}, "run_times": {"relaxation_and_ground_state": ["r²SCAN+rVV10 single point, 2 runs (8 atoms): 38 s (45 k-points, spin-polarised) and 40 s (189 k-points, light settings) on 4 vCPUs (Intel Xeon).", "r²SCAN+rVV10 single point, 11 runs (spin-polarised, light settings): from 8 s (8 atoms, 192 k-points) to 32 s (16 atoms, 108 k-points) on 16 vCPUs, summing to 2.6 min.", "r²SCAN+rVV10 relaxation, 3 runs (spin-polarised): from 41 s (8 atoms, 147 k-points, 7 steps) to 1.9 min (8 atoms, 300 k-points, 4 steps) on 16 vCPUs, summing to 3.5 min.", "r²SCAN+rVV10 single point with band energies, 2 runs (8 atoms, 300 k-points, spin-polarised): 35 s (bands at 8 k-points) and 70 s (bands at 137 k-points) on 16 vCPUs (Intel Xeon).", "Together these used 2.2 vCPU-hours."]}}